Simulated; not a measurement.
{"formula": "Sc2MoNi9", "space_group": "P4/mmm", "property": "orbital make-up of the electronic states", "method": {"name": "r²SCAN, with Löwdin's projections of the states", "program": "our DFT code", "known_error": "In our tests on 61 crystals, our DFT code and VASP agreed within 0.05 eV on a centre and 1 point on a share nine times in ten, but another choice of orbitals often changes a share by 10 to 60% of itself, and typically moves a centre by 0.1 eV, or by 0.3 for an early metal's d and 0.7 for a metal's p."}, "notes": ["Our DFT code projects the states on free atoms' orbitals, made orthogonal by Löwdin's method, and our own script averages over energy, so counts and shares are approximate.", "A shell's centre is the mean energy of the middle 80% of its filled states, over all its element's atoms, and its marks are the means around their 10% and 90% points. Its count includes its share of the bonds, so a formally empty shell has one too.", "Energies are from the Fermi level, and states are counted down to −12 eV, or −17 for Sc 3d and Mo 4d. A shell may have gaps between its marks, so its centre is a mean and needn't be a level. Weight in a distant band can pull a mark far out, and the centre too.", "Densities of states are of both spins, and are converged to about 5%, except beside narrow peaks and in dips. Those at the Fermi level are averaged over about 0.1 eV, so beside a steep edge they take in its tail.", "The rest of the states lies in shells that aren't named, such as most elements' outer s, or in no orbital, as between the atoms. Most metals' empty p shells aren't projected on, so their neighbours' counts and shares take in part of that weight.", "The d shell of Sc is wide enough to take in part of the neighbours' states, so its weight in the filled states and at the Fermi level can be too high."], "values": {"filled_shells": {"Sc 3d": {"electrons_per_atom": 2.1, "centre_eV": -2.83, "lower_mark_eV": -4.6, "upper_mark_eV": -1.1}, "Mo 4d": {"electrons_per_atom": 5.4, "centre_eV": -3.89, "lower_mark_eV": -5.6, "upper_mark_eV": -1.2}, "Ni 3d": {"electrons_per_atom": 8.9, "centre_eV": -2.24, "lower_mark_eV": -3.9, "upper_mark_eV": -0.9}}, "states_at_the_fermi_level_per_eV_per_atom": 0.32, "mean_states_per_eV_per_atom_in_ranges_from_the_fermi_level": {"−1.5 to 0 eV": 1.27, "−0.3 to 0 eV": 0.2, "0 to 0.3 eV": 0.54, "0 to 1.5 eV": 0.73}, "shares_at_the_fermi_level_percent": {"Ni 3d": 52, "Mo 4d": 38, "Sc 3d": 2, "the rest": 9}, "states_at_the_fermi_level_per_eV_per_atom_of_its_element": {"Sc 3d": 0.03, "Mo 4d": 1.48, "Ni 3d": 0.23}}, "structure": {"cell": {"a": 3.637, "c": 10.97}, "sites": [["Sc", "2g", 0, 0, 0.336], ["Mo", "1a", 0, 0, 0], ["Ni", "1c", 0.5, 0.5, 0], ["Ni", "2e", 0, 0.5, 0.5], ["Ni", "2h", 0.5, 0.5, 0.3277], ["Ni", "4i", 0, 0.5, 0.1569]], "relaxed_in": "r²SCAN", "starting_structure": "a calculated one from the Alexandria database"}, "ground_state": {"method": "r²SCAN", "program": "our DFT code", "energy_above_hull_meV_per_atom": 27, "magnetic_order": "none"}, "notes_on_the_results": {"notes": ["Within 1.5 eV of the Fermi level the density of states, per eV and atom and averaged over about 0.1 eV, is highest (2.90) at the lower end of that range. Within 1.5 eV of the Fermi level it is lowest (0.19) at −0.20 eV."]}, "run_times": {"this_property": ["Our DFT code, r²SCAN single point with density of states (12 atoms, 400 k-points, 1,944-point k-mesh for the density of states): 28 s on 16 vCPUs (AMD EPYC)."]}}